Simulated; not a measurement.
{"formula": "CuSO4·5H2O", "space_group": "P-1", "property": "formation and cohesive energy", "units": {"formation energy": "eV per atom", "cohesive energy": "eV per atom"}, "notes": ["The measured volume is a single paper's, mostly at room temperature, and other papers' can differ from it by 1 or 2%.", "These energies are for 0 K, without zero-point motion, and without spin–orbit coupling unless their method names it.", "The starting structure is a calculated one from the Materials Project, with 42 atoms in the primitive cell.", "The ground states with a U are in r²SCAN+U+rVV10 (U = 3 eV on Cu).", "Each ground state has the lowest of a few collinear magnetic orders, which needn't be the real crystal's.", "A method without structure_from relaxed the crystal itself. Its time sums all of its runs on this crystal, with any search of magnetic orders. A method with structure_from starts from that ground state, whose runs its time leaves out, and so does one with relaxed_again_from, which then relaxes the crystal by its own method. Runs on elements and free atoms, which many crystals share, are mostly left out too. Machines differ, so like runs' times can differ severalfold. K-points are counted before symmetry."], "calculated": {"the local density approximation": [{"method": "LDA", "program": "our DFT code", "notes": ["Its PAW files were made for PBE, and in tests two programs' LDA formation energies typically differed by 0.01 eV per atom, and by 0.02 in oxides."], "values": {"formation energy": -1.325}, "volume_above_measured_percent": -9.4, "magnetic_order": "antiferromagnetic", "vCPU_hours": 5.5, "longest_run": "Our DFT code, LDA single point with band energies (84 atoms, 72 k-points, bands at 102 k-points, spin-polarised): 7.4 min on 16 vCPUs (AMD EPYC)"}], "GGAs": [{"method": "BLYP", "program": "our DFT code", "values": {"formation energy": -0.97}, "volume_above_measured_percent": 10.9, "magnetic_order": "ferromagnetic, undecided", "vCPU_hours": 4.6, "longest_run": "Our DFT code, BLYP single point with band energies (42 atoms, 108 k-points, bands at 209 k-points, spin-polarised): 3.3 min on 16 vCPUs (AMD EPYC)"}, {"method": "PBE", "program": "VASP 6.6.1", "values": {"formation energy": -1.04}, "volume_above_measured_percent": 5.8, "magnetic_order": "ferromagnetic, undecided"}, {"method": "PBE", "program": "our DFT code", "values": {"formation energy": -1.04}, "volume_above_measured_percent": 5.8, "magnetic_order": "ferromagnetic, undecided", "vCPU_hours": 2.3, "longest_run": "Our DFT code, PBE relaxation (42 atoms, 120 k-points, spin-polarised, 2 steps): 58 s on 16 vCPUs (Intel Xeon)"}, {"method": "PBEsol", "program": "our DFT code", "values": {"formation energy": -1.132}, "volume_above_measured_percent": -1.8, "magnetic_order": "ferromagnetic, undecided", "vCPU_hours": 3.0, "longest_run": "Our DFT code, PBEsol relaxation (84 atoms, 72 k-points, spin-polarised, 2 steps): 2.0 min on 16 vCPUs (Intel Xeon)"}, {"method": "PBEsol", "program": "VASP 6.6.1", "values": {"formation energy": -1.133}, "volume_above_measured_percent": -1.8, "magnetic_order": "ferromagnetic, undecided"}, {"method": "revPBE", "program": "our DFT code", "caution": "Some of these results are doubtful; see the notes after them.", "values": {"formation energy": -0.923}, "volume_above_measured_percent": 31.1, "magnetic_order": "ferromagnetic, undecided", "vCPU_hours": 3.3, "longest_run": "Our DFT code, revPBE relaxation (42 atoms, 60 k-points, spin-polarised, 18 steps): 68 s on 16 vCPUs (AMD EPYC)", "notes_on_the_results": {"notes": ["Its relaxation moved far from the starting structure, so its bonding may differ from the real crystal's.", "Its layers, chains or molecules are all but unbound in this functional, so its volume probably depends on where the relaxation stopped."]}}, {"method": "RPBE", "program": "our DFT code", "caution": "Some of these results are doubtful; see the notes after them.", "values": {"formation energy": -0.922}, "volume_above_measured_percent": 29.3, "magnetic_order": "ferromagnetic, undecided", "vCPU_hours": 3.4, "longest_run": "Our DFT code, RPBE relaxation (42 atoms, 96 k-points, spin-polarised, 2 steps): 70 s on 16 vCPUs (Intel Xeon)", "notes_on_the_results": {"notes": ["Its relaxation moved far from the starting structure, so its bonding may differ from the real crystal's.", "Its layers, chains or molecules are all but unbound in this functional, so its volume probably depends on where the relaxation stopped."]}}], "GGAs with dispersion forces": [{"method": "BEEF-vdW", "program": "VASP 6.6.1", "values": {"formation energy": -0.973}, "volume_above_measured_percent": 7.2, "magnetic_order": "ferromagnetic, undecided"}, {"method": "optB86b-vdW", "program": "VASP 6.6.1", "values": {"formation energy": -1.074}, "volume_above_measured_percent": -2.0, "magnetic_order": "ferromagnetic, undecided"}, {"method": "optB88-vdW", "program": "VASP 6.6.1", "values": {"formation energy": -1.076}, "volume_above_measured_percent": -1.6, "magnetic_order": "ferromagnetic, undecided"}, {"method": "PBE+D3", "program": "our DFT code", "values": {"formation energy": -1.076}, "volume_above_measured_percent": -0.9, "magnetic_order": "ferromagnetic, undecided", "vCPU_hours": 1.8, "longest_run": "Our DFT code, PBE+D3 single point with band energies (42 atoms, 120 k-points, bands at 191 k-points, spin-polarised): 46 s on 16 vCPUs (AMD EPYC)"}, {"method": "rev-vdW-DF2", "program": "VASP 6.6.1", "values": {"formation energy": -1.067}, "volume_above_measured_percent": -1.2, "magnetic_order": "ferromagnetic, undecided"}, {"method": "revPBE+D3", "program": "our DFT code", "values": {"formation energy": -0.987}, "volume_above_measured_percent": -0.5, "magnetic_order": "ferromagnetic, undecided", "vCPU_hours": 2.2, "longest_run": "Our DFT code, revPBE+D3 single point with band energies (42 atoms, 120 k-points, bands at 51 k-points, spin-polarised): 82 s on 16 vCPUs (Intel Xeon)"}, {"method": "rVV10", "program": "VASP 6.6.1", "values": {"formation energy": -1.086}, "volume_above_measured_percent": -1.2, "magnetic_order": "ferromagnetic, undecided"}, {"method": "vdW-DF-cx", "program": "VASP 6.6.1", "values": {"formation energy": -1.053}, "volume_above_measured_percent": -1.4, "magnetic_order": "ferromagnetic, undecided"}, {"method": "vdW-DF2", "program": "VASP 6.6.1", "values": {"formation energy": -1.004}, "volume_above_measured_percent": 5.0, "magnetic_order": "ferromagnetic, undecided"}, {"method": "vdW-DF3-opt2", "program": "VASP 6.6.1", "values": {"formation energy": -1.098}, "volume_above_measured_percent": -2.5, "magnetic_order": "ferromagnetic, undecided"}], "meta-GGAs": [{"method": "LAK", "program": "VASP 6.6.1", "values": {"formation energy": -1.156}, "volume_above_measured_percent": -2.7, "magnetic_order": "ferromagnetic, undecided"}, {"method": "MS2", "program": "VASP 6.6.1", "values": {"formation energy": -1.032}, "volume_above_measured_percent": 0.0, "magnetic_order": "ferromagnetic, undecided"}, {"method": "revTPSS", "program": "VASP 6.6.1", "notes": ["In our tests this functional took one or more elements, which it isn't run on, to energies that seem too low by over 0.1 eV per atom. A compound could do the same."], "values": {"formation energy": -0.907}, "volume_above_measured_percent": 3.4, "magnetic_order": "ferromagnetic, undecided"}, {"method": "r²SCAN", "program": "our DFT code", "values": {"formation energy": -1.11, "cohesive energy": 3.77}, "volume_above_measured_percent": -2.5, "magnetic_order": "ferromagnetic, undecided", "vCPU_hours": 2.1, "longest_run": "Our DFT code, r²SCAN single point with band energies (42 atoms, 120 k-points, bands at 107 k-points, spin-polarised): 51 s on 16 vCPUs (Intel Xeon)"}, {"method": "r²SCAN", "program": "VASP 6.6.1", "values": {"formation energy": -1.11, "cohesive energy": 3.75}, "volume_above_measured_percent": -2.7, "magnetic_order": "ferromagnetic, undecided"}, {"method": "r²SCAN+D3", "program": "our DFT code", "values": {"formation energy": -1.13}, "volume_above_measured_percent": -4.7, "magnetic_order": "ferromagnetic, undecided", "vCPU_hours": 2.2, "longest_run": "Our DFT code, r²SCAN+D3 relaxation (42 atoms, 120 k-points, spin-polarised, 2 steps): 1.8 min on 16 vCPUs (AMD EPYC)"}, {"method": "r²SCAN+D4", "program": "our DFT code", "values": {"formation energy": -1.13}, "volume_above_measured_percent": -4.4, "magnetic_order": "ferromagnetic, undecided", "vCPU_hours": 2.3, "longest_run": "Our DFT code, r²SCAN+D4 single point with band energies (42 atoms, 120 k-points, bands at 74 k-points, spin-polarised): 70 s on 16 vCPUs (Intel Xeon)"}, {"method": "r²SCAN+rVV10", "program": "our DFT code", "values": {"formation energy": -1.142, "cohesive energy": 3.82}, "volume_above_measured_percent": -5.3, "magnetic_order": "ferromagnetic, undecided", "vCPU_hours": 2.4, "longest_run": "Our DFT code, r²SCAN+rVV10 relaxation (84 atoms, 60 k-points, spin-polarised, 2 steps): 51 s on 16 vCPUs (Intel Xeon)"}, {"method": "SCAN", "program": "VASP 6.6.1", "values": {"formation energy": -1.139}, "volume_above_measured_percent": -3.8, "magnetic_order": "ferromagnetic, undecided"}], "functionals with a Hubbard U": [{"method": "r²SCAN+U+rVV10", "program": "our DFT code", "is_fitted_to_such_measurements": true, "notes": ["The reference energies of O₂, F₂, Cl₂ and each metal with a U, and most values of U, were fitted to measured formation enthalpies, which may have included this crystal's."], "values": {"formation energy": -1.171}, "volume_above_measured_percent": -5.4, "magnetic_order": "ferromagnetic, undecided", "vCPU_hours": 3.3, "longest_run": "Our DFT code, r²SCAN+U+rVV10 relaxation (84 atoms, 60 k-points, spin-polarised, 2 steps): 59 s on 16 vCPUs (AMD EPYC)"}], "hybrid functionals": [{"method": "B3LYP", "program": "our DFT code", "values": {"formation energy": -1.072}, "volume_above_measured_percent": 4.9, "magnetic_order": "ferromagnetic, undecided", "vCPU_hours": 6.1, "longest_run": "Our DFT code, B3LYP single point (42 atoms, 18 k-points, spin-polarised): 5.2 min on 16 vCPUs (AMD EPYC)"}, {"method": "HSE06", "program": "our DFT code", "values": {"formation energy": -1.119}, "volume_above_measured_percent": 1.6, "magnetic_order": "ferromagnetic, undecided", "vCPU_hours": 8.5, "longest_run": "Our DFT code, HSE06 single point (42 atoms, 18 k-points, spin-polarised): 8.7 min on 16 vCPUs (Intel Xeon)"}, {"method": "HSE06+D3", "program": "our DFT code", "values": {"formation energy": -1.142}, "volume_above_measured_percent": -3.2, "magnetic_order": "ferromagnetic, undecided", "vCPU_hours": 6.8, "longest_run": "Our DFT code, HSE06+D3 single point (42 atoms, 18 k-points, spin-polarised): 6.6 min on 16 vCPUs (Intel Xeon)"}, {"method": "HSEsol", "program": "our DFT code", "values": {"formation energy": -1.189}, "volume_above_measured_percent": -3.5, "magnetic_order": "ferromagnetic, undecided", "vCPU_hours": 28, "longest_run": "Our DFT code, HSEsol relaxation (42 atoms, 18 k-points, spin-polarised, 11 steps): 41 min on 16 vCPUs (AMD EPYC)"}, {"method": "PBE0", "program": "our DFT code", "values": {"formation energy": -1.12}, "volume_above_measured_percent": 1.4, "magnetic_order": "ferromagnetic, undecided", "vCPU_hours": 5.5, "longest_run": "Our DFT code, PBE0 single point (42 atoms, 18 k-points, spin-polarised): 5.2 min on 16 vCPUs (AMD EPYC)"}, {"method": "r²SCAN0", "program": "our DFT code", "values": {"formation energy": -1.174}, "volume_above_measured_percent": -3.4, "magnetic_order": "ferromagnetic, undecided", "vCPU_hours": 7.9, "longest_run": "Our DFT code, r²SCAN0 single point (42 atoms, 18 k-points, spin-polarised): 9.1 min on 16 vCPUs (Intel Xeon)"}, {"method": "r²SCANh", "program": "our DFT code", "values": {"formation energy": -1.135}, "volume_above_measured_percent": -2.9, "magnetic_order": "ferromagnetic, undecided", "vCPU_hours": 5.2, "longest_run": "Our DFT code, r²SCANh relaxation (42 atoms, 18 k-points, spin-polarised, 6 steps): 3.6 min on 16 vCPUs (AMD EPYC)"}]}, "without_a_value": [{"methods": ["AM05 in VASP"], "why": "It ran, and gave no value of this that we count. Its report says: Elemental S couldn't be calculated in AM05, so there is no formation energy."}, {"methods": ["r²SCAN in ABINIT"], "why": "It gave no result. It was stopped before it finished."}, {"methods": ["r²SCAN-L in VASP"], "why": "Our set-up doesn't run it."}, {"methods": ["OFR2 in VASP"], "why": "Our set-up doesn't run it."}]}